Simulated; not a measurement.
{"formula": "Nb6GaAl", "space_group": "Pm-3", "property": "Bader charges", "method": {"name": "r²SCAN, with Bader's analysis of the density", "program": "our DFT code", "known_error": "In our tests on over 100 crystals, our DFT code's and VASP's mean charges of an element differed by 0.01 e in the median, and by about 0.3 e at most, in perchlorates, where our DFT code's match a calculation with all the electrons."}, "notes": ["A Bader charge is not an oxidation state: in a salt it's usually smaller, and in an alloy it also counts how the atoms share the space.", "Our own script averages the atoms' charges, and gives any maximum of the density on a bond between two like atoms of a non-metal or metalloid to those atoms.", "Electrons between the atoms, as in an electride, count as an atom's unless the density has a maximum there."], "values": {"mean_charges_e": {"Nb": 0.17, "Ga": -0.96, "Al": -0.08}, "mean_basin_volumes_Å3": {"Nb": 17.6, "Ga": 18.1, "Al": 14.6}}, "structure": {"cell": {"a": 5.172}, "sites": [["Nb", "6f", 0.2529, 0, 0.5], ["Ga", "1a", 0, 0, 0], ["Al", "1b", 0.5, 0.5, 0.5]], "relaxed_in": "r²SCAN", "starting_structure": "a calculated one from the Materials Project"}, "ground_state": {"method": "r²SCAN", "program": "our DFT code", "energy_above_hull_meV_per_atom": 37, "magnetic_order": "none"}, "run_times": {"this_property": ["Our DFT code, r²SCAN single point with Bader charges (8 atoms, 686 k-points): 11 s on 4 vCPUs (AMD EPYC)."]}}